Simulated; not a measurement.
{"formula": "MgSnSb2", "space_group": "I-42d", "property": "relaxed structure and formation energy", "method": {"name": "r²SCAN+rVV10", "program": "dft", "known_error": "On compounds with a large volume per atom in our tests, it missed measured formation enthalpies by 0.06 eV per atom and volumes by 1.7% on average."}, "notes": ["A learned potential took the relaxation's first steps, and DFT finished it. No distortion of lower symmetry was looked for, except any that an order of spins or orbitals brings, so the crystal may be unstable against one.", "The values with spin–orbit coupling rest on a further run, with no atom moved. All the others leave it out.", "The hull is built from a list of measured and predicted phases of these elements, in the same method. Most of those were relaxed by a learned potential and then loosely by DFT, which in a few left the potential's cell as it was.", "The formation energy is relative to hcp Mg, grey Sn and rhombohedral Sb.", "Our list of phases has no other structure of this formula, so none was compared.", "Without spin–orbit coupling, a narrow gap in r²SCAN+rVV10 of a compound of Sb, Te, Hg or Tl can be too wide as well as too narrow.", "With spin–orbit coupling a gap in r²SCAN+rVV10 is usually too narrow, so it needn't be nearer the real one than the gap without."], "structure": {"cell": {"a": 6.538, "c": 12.846}, "sites": [["Mg", "4a", 0, 0, 0], ["Sn", "4b", 0, 0, 0.5], ["Sb", "8d", 0.249, 0.25, 0.125]], "relaxed_in": "r²SCAN+rVV10", "before_relaxation": {"source": "a calculated one, made by putting other elements into a structure from the Materials Project or the Crystallography Open Database and relaxing it with the learned potential PET-OMat", "space_group": "I-42d", "cell": {"a": 6.64, "c": 13.022}, "sites": [["Mg", "4a", 0, 0, 0], ["Sn", "4b", 0, 0, 0.5], ["Sb", "8d", 0.2482, 0.25, 0.125]]}}, "values": {"formation_energy_eV_per_atom": -0.19, "energy_above_hull_meV_per_atom": 23, "cohesive_energy_eV_per_atom": 2.91, "band_gap_eV": 0.8, "gap_is_direct": true, "least_direct_gap_eV": 0.8, "density_g_per_cm3": 4.68, "volume_Å3_per_atom": 34.32, "magnetic_order": "none", "formation_energy_with_spin_orbit_eV_per_atom": -0.19, "band_gap_with_spin_orbit_eV": 0.62, "least_direct_gap_with_spin_orbit_eV": 0.62, "dimensions_of_bonding": 3, "is_polar": false, "nearest_neighbours_Å": {"Mg–Sb": 2.81, "Sn–Sb": 2.82}, "neighbours": {"Mg": "4 Sb at 2.81 Å [tetrahedron]", "Sn": "4 Sb at 2.82 Å [tetrahedron]", "Sb": "2 Mg at 2.81 Å and 2 Sn at 2.82 Å"}, "lowest_mixture_of_other_formulas": [{"formula": "SnSb", "space_group": "C2/m", "share_of_atoms": 0.5, "formation_energy_eV_per_atom": -0.014, "structure_is_by_analogy": true}, {"formula": "Mg3Sb2", "space_group": "Ia-3", "share_of_atoms": 0.417, "formation_energy_eV_per_atom": -0.492, "structure_is_from": "the Materials Project"}, {"formula": "Sb", "share_of_atoms": 0.083}], "energy_above_that_mixture_meV_per_atom": 23}, "notes_on_the_results": {"notes": ["The Mg₃Sb₂ in the mixture lies 7 meV per atom below its usual form, which is in space group P-3m1 (COD 1539534).", "The relaxed crystal is itself among the listed phases, one built by analogy with a form of ZnSnSb₂.", "No moments survive from a start with parallel spins.", "The band gap is direct, at Γ."]}, "run_times": {"relaxation_and_ground_state": ["r²SCAN+rVV10 single point, 3 runs (8 atoms): from 16 s (75 k-points) to 58 s (32 k-points, spin-polarised) on 4 vCPUs, summing to 1.9 min.", "r²SCAN+rVV10 relaxation (8 atoms, 75 k-points, 5 steps): 1.8 min on 4 vCPUs (Intel Xeon).", "r²SCAN+rVV10 single point with band energies, 2 runs (8 atoms, 75 k-points): 18 s (bands at 3 k-points) and 50 s (bands at 61 k-points) on 4 vCPUs.", "r²SCAN+rVV10+SOC single point with band energies, 2 runs (8 atoms, 75 k-points): 20 s (bands at 8 k-points) and 1.8 min (with a search for the band edges) on 16 vCPUs.", "Together these used 53 vCPU-minutes."]}}